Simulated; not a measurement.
{"formula": "MgZn2MoN4", "space_group": "I-42m", "property": "large polarons", "method": {"name": "r²SCAN, by Fröhlich's model and Feynman's solution of it, from the band masses, the Born charges and the vibrations at Γ", "program": "dft", "known_error": "In our tests on six simple semiconductors and halides, the electrons' coupling lay within 20% of the value that follows from measurements in five (listed by Devreese, arXiv:cond-mat/0004497) and was half of it in CuCl (whose measured phonon we took from memory), and holes, edges of d or f bands and compounds of Pb, Bi or Po weren't tested."}, "notes": ["Masses are in electron masses, at the polar phonons' energy from each band edge, and α is the Fröhlich coupling. The model leaves out short-range forces, which can trap a carrier whatever its α.", "Here k is in the reciprocal vectors of the cell that is given.", "The remaining notes are on the crystal's structure and ground state.", "The gap in r²SCAN is typically 20 to 30% too narrow, by our tests."], "values": {"electron_frohlich_coupling": 0.896, "electron_polaron_binding_meV": 68, "electron_polaron_mass_m_e": 0.78, "hole_frohlich_coupling": 1.07, "hole_polaron_binding_meV": 81, "hole_polaron_mass_m_e": 1.3, "mean_longitudinal_polar_phonon_meV": 75}, "structure": {"cell": {"a": 4.69, "c": 8.945}, "sites": [["Mg", "2a", 0, 0, 0], ["Zn", "4d", 0, 0.5, 0.25], ["Mo", "2b", 0, 0, 0.5], ["N", "8i", 0.23, 0.23, 0.3803]], "relaxed_in": "r²SCAN", "starting_structure": "a calculated one from the Alexandria database"}, "ground_state": {"method": "r²SCAN", "program": "dft", "energy_above_hull_meV_per_atom": 12, "magnetic_order": "none"}, "notes_on_the_results": {"notes": ["ε∞ is 6.45 and ε₀ is 13.0, and 1/ε∞ − 1/ε₀, as a mean over directions, is 0.0778. The longitudinal polar modes that screen most lie between 34 and 102 meV.", "Electrons, at the zone-boundary point k = (0, 0, 1): the conductivity mass is 0.66, and α uses ⟨√m⟩² = 0.69. Summed over the polar modes, α is 0.90, and with a mean phonon of 75 meV the length √(ħ/2mω) is 8.6 Å. The polaron is bound by 67.9 meV, and its mass is 0.78.", "Holes, at the zone-boundary point k = (0, 0, 1): the conductivity mass is 1.1, and α uses ⟨√m⟩² = 0.99, over 2 bands. Summed over the polar modes, α is 1.07, and with a mean phonon of 75 meV the length √(ħ/2mω) is 7.2 Å. The polaron is bound by 81.1 meV, and its mass is 1.3. Another valley at a point near k = (0.46, 0.46, 0), 0.08 eV further from the gap, is left out."]}, "run_times": {"this_property": ["r²SCAN DFPT Γ-point phonons, permittivity and Born charges with their ground state (8 atoms, 147 k-points, further k-points of its own for the field's response): 23 s on 16 vCPUs (Intel Xeon).", "r²SCAN single point with band energies, 4 runs (8 atoms, 5×5×5 k-mesh): from 5 s (bands at 4 k-points) to 10 s (bands at 49 k-points) on 4 vCPUs (Intel Xeon), summing to 30 s.", "Together these used 8.1 vCPU-minutes."]}}